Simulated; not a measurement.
{"formula": "Rh3As2", "space_group": "P-4m2", "property": "relaxed structure and formation energy", "method": {"name": "r²SCAN", "program": "dft", "known_error": "On compounds other than oxides and halides in our tests, it missed measured formation enthalpies by 0.06 eV per atom and volumes by 1.6% on average. Its competing phases and elements may have used any of our builds. Put on one zero, their energies agreed within 0.13 meV per atom in nine of ten, but about one magnetic run in fifty ended in another state."}, "notes": ["A learned potential took the relaxation's first steps, and DFT finished it. No distortion of lower symmetry was looked for, except any that an order of spins or orbitals brings, so the crystal may be unstable against one.", "The hull is built from a list of measured and predicted phases of these elements, in the same method. Most of those were relaxed by a learned potential and then loosely by DFT, which in a few left the potential's cell as it was.", "In our tests the cohesive energies of 22 transition metals missed by 0.4 eV per atom on average, and a compound carries its elements' errors in proportion.", "The states at the Fermi level are averaged over about 0.1 eV.", "A label such as Rh1 counts that element's sites, in the structure's order.", "The formation energy is relative to fcc Rh and black As (not its usual form).", "Our list of phases has no other structure of this formula, so none was compared."], "structure": {"cell": {"a": 3.469, "c": 6.42}, "sites": [["Rh", "1a", 0, 0, 0], ["Rh", "2g", 0, 0.5, 0.3668], ["As", "2g", 0, 0.5, 0.744]], "relaxed_in": "r²SCAN", "before_relaxation": {"source": "a calculated one from the Alexandria database", "space_group": "P-4m2", "cell": {"a": 3.489, "c": 6.509}, "sites": [["Rh", "1a", 0, 0, 0], ["Rh", "2g", 0, 0.5, 0.3677], ["As", "2g", 0, 0.5, 0.7447]]}}, "values": {"formation_energy_eV_per_atom": -0.48, "energy_above_hull_meV_per_atom": 53, "cohesive_energy_eV_per_atom": 4.89, "band_gap_eV": 0.0, "states_at_fermi_level_per_eV_per_atom": 0.47, "unenhanced_sommerfeld_coefficient_mJ_per_K2_per_mol_of_atoms": 1.11, "density_g_per_cm3": 9.86, "volume_Å3_per_atom": 15.45, "magnetic_order": "none", "dimensions_of_bonding": 3, "is_polar": false, "nearest_neighbours_Å": {"Rh–As": 2.39}, "neighbours": {"Rh1": "4 As at 2.39 Å and 4 Rh at 2.92 Å [RhAs₄ tetrahedron, angles 93 to 118°]", "Rh2": "5 As (1 at 2.42 and 4 at 2.55 Å) and 6 Rh (2 at 2.92 and 4 at 2.99 Å)", "As": "7 Rh (2 at 2.39, 1 at 2.42 and 4 at 2.55 Å)"}, "lowest_mixture_of_other_formulas": [{"formula": "Rh2As", "space_group": "Fm-3m", "share_of_atoms": 0.8, "formation_energy_eV_per_atom": -0.525, "structure_is_from": "the Materials Project"}, {"formula": "RhAs2", "space_group": "P2_1/c", "share_of_atoms": 0.2, "formation_energy_eV_per_atom": -0.568, "structure_is_from": "the Materials Project"}], "energy_above_that_mixture_meV_per_atom": 53}, "notes_on_the_results": {"notes": ["Through its 4 As, Rh1 shares edges with 4 Rh, and corners with 16 Rh (Rh–As–Rh 93 to 133°). Through its 5 As, Rh2 shares edges with 10 Rh, and corners with 10 Rh (Rh–As–Rh 133 to 148°).", "The relaxed crystal is itself among the listed phases, one from Alexandria.", "No lower state came from starting with parallel spins."]}, "run_times": {"relaxation_and_ground_state": ["The learned potential PET-MAD, first guess at the structure, which DFT may not use (5 atoms): 15 s on 4 vCPUs (AMD EPYC).", "r²SCAN single point, 5 runs (5 atoms): from 7 s (392 k-points, light settings) to 13 s (1,152 k-points) on 4 vCPUs (AMD EPYC), summing to 51 s.", "r²SCAN relaxation (5 atoms, 486 k-points, 5 steps): 15 s on 4 vCPUs (AMD EPYC).", "r²SCAN single point with band energies (5 atoms, 576 k-points, bands at 256 k-points): 22 s on 4 vCPUs (AMD EPYC).", "Together these used 6.9 vCPU-minutes."]}}